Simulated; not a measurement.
{"formula": "PrNd2Pm3N6", "space_group": "C2/m", "property": "band gap", "method": {"name": "HSE06, without phonons or spin–orbit coupling", "program": "our DFT code", "known_error": "In our tests on six semiconductors with 4f electrons in the core, HSE06's gap was narrower than the measured one, mostly an edge of absorption, by 0.35 eV on average and by up to 0.6."}, "notes": ["Real 4f levels can lie within the gap, and absorb light below it.", "Coordinates of k are in the reciprocal axes of the conventional cell.", "The remaining notes are on the crystal's structure and ground state.", "Pr, Nd and Pm are calculated as trivalent, with their 4f electrons held in the core, so those moments and levels are left out. Their PAW files are pslibrary's, regenerated with an added f projector that was set by agreement with VASP."], "values": {"band_gap_eV": 0.58, "gap_type": "indirect", "valence_top_at": "Γ", "conduction_bottom_at": "zone-boundary point k = (1, 0, 0)", "least_direct_gap_eV": 0.73, "least_direct_gap_at": "zone-boundary point k = (1, 0, 0)"}, "structure": {"cell": {"a": 15.839, "b": 3.634, "c": 7.268, "beta": 103.27}, "sites": [["Pr", "2a", 0, 0, 0], ["Nd", "4i", 0.3331, 0, 0.6661], ["Pm", "2c", 0, 0, 0.5], ["Pm", "4i", 0.3329, 0, 0.167], ["N", "4i", 0.1665, 0, 0.5847], ["N", "4i", 0.1681, 0, 0.0827], ["N", "4i", 0.4996, 0, 0.2534]], "relaxed_in": "r²SCAN", "starting_structure": "a calculated one from the Alexandria database"}, "ground_state": {"method": "r²SCAN", "program": "our DFT code", "energy_above_hull_meV_per_atom": 1, "band_gap_eV": 0.13, "magnetic_order_without_4f_moments": "none"}, "run_times": {"this_property": ["Our DFT code, HSE06 single point with band energies, 4 runs (12 atoms, 80 k-points): from 4.0 min (bands at 2 k-points) to 6.8 min (bands at 10 k-points) on 16 vCPUs (Intel Xeon), summing to 22 min."]}}